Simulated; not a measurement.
{"formula": "Ti4Nb3In", "space_group": "P4/mmm", "property": "magnetic ground state among collinear orders", "method": {"name": "r²SCAN", "program": "dft", "known_error": "On metals with no moment on V to Ni or in an f shell in our tests, it told rightly whether a magnet has a net moment or is an antiferromagnet in 4 of 7, gave moments to 7 of 18 that have no magnetic order, and made weak magnets' moments several times too large. Its competing phases and elements may have used any of our builds. Put on one zero, their energies agreed within 0.13 meV per atom in nine of ten, but about one magnetic run in fifty ended in another state."}, "notes": ["The moments are spins alone, and a site's is that within a sphere whose radius is about 0.4 of its atom's shortest bond.", "r²SCAN can give a metal moments that are too large, or that the real one lacks, and can choose the wrong order."], "caution": "Some of these results are doubtful; see the notes after them.", "values": {"magnetic_order": "antiferromagnetic", "kind_of_order_is_decided_in_this_method": true, "net_moment_μB_per_formula_unit": 0.0, "site_moments_μB": {"Ti": [0.74, -0.74]}, "list_of_orders": [{"order": "the ground state's order (spins opposed in all of the Ti–Ti pairs at 3.16 Å)", "energy_meV_per_magnetic_atom": -19.9}, {"order": "no moments", "energy_meV_per_magnetic_atom": 0}]}, "structure": {"cell": {"a": 4.636, "c": 6.643}, "sites": [["Ti", "4i", 0, 0.5, 0.2384], ["Nb", "1a", 0, 0, 0], ["Nb", "1b", 0, 0, 0.5], ["Nb", "1c", 0.5, 0.5, 0], ["In", "1d", 0.5, 0.5, 0.5]], "relaxed_in": "r²SCAN", "starting_structure": "a calculated one from the Alexandria database"}, "ground_state": {"method": "r²SCAN", "program": "dft", "energy_above_hull_meV_per_atom": 37}, "notes_on_the_results": {"notes": ["By their coarse meshes of k-points, the list's energies can be several meV off.", "Spins are opposed in all of the Ti–Ti pairs at 3.17 Å and in all at 3.28 Å. The spins form alternating (101) layers, 1.9 Å apart.", "This is the lowest state found from 12 collinear starts. The list's distances and energies, per Ti, are from rougher runs with fewer k-points, on the structure relaxed from parallel spins. With the two compared states relaxed and with the full k-points, this state lies 22 meV per Ti below the state without moments."]}}